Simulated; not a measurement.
{"material": "amorphous Nd₂O₃ on GaN", "family": "amorphous insulators on GaN and silicon carbide", "design": {"channel": "GaN", "host": "Nd", "guest": null, "share": 0.5, "nitrogen": 0}, "what": "one cell of amorphous Nd₂O₃", "formula": "Nd38O57", "method": "Quenched from the melt with the learned potential PET-MAD, which also gave the vibrations, and relaxed with its cell in r²SCAN (our DFT code). The gap with vibrations is from one snapshot, so its difference from the gap at rest is noisy. A gap is at Γ. It passes over one filled level for every 20 anions, and up to as many empty ones that are spread over fewer than ten atoms. The optical permittivity is from r²SCAN in VASP.", "check_against_measurements": {"summary": "Barriers for holes were compared with 18 photoemission values from three groups, mostly of simple oxides on GaN. A change of insulator within one group's values was 0.63 eV off, against 1.03 eV for predicting no change, but among the metal oxides alone it was hardly better than predicting no change. Barriers for electrons failed the same check (1.6 eV off, no better than no change), and oxynitrides, the interface's own dipole and the other properties are unchecked.", "properties": {"barrier for holes": {"bar": "missed, with an error in a change of 0.63 eV, where 0.5 was allowed and predicting no change gives 1.03", "least_change_taken_as_resolved": "0.65 eV"}}, "failed": {"barrier for electrons": "an error in a change of 1.63 eV, against a bar of 0.50 and 1.60 for predicting no change"}}, "known_limit": "Against 12 measured cases on GaN and SiC, ten of this method's conduction edges were within about 0.8 eV, as often high as low. MgO's was about 3 eV too low, and that of an oxide of Al and Ti 1.5 eV too high. So a change in the barrier for electrons between insulators was no better than predicting none. Where our DFT code holds a lanthanide's 4f shell in the core, it uses pslibrary's PAW files with an added f projector. That projector was set by agreement with VASP, so a repeat in VASP isn't wholly independent.", "caveats": ["The learned potential treated Nd as La. DFT has Nd with its 4f shell in the core, so the edges leave out any 4f levels.", "By our own rule, a cell is partly crystallised if its cations' strongest Bragg peak is over half a perfect crystal's. Glassy ones have 0.15 to 0.4 of it, and some lie between.", "The hybrid's gaps of these glasses can miss those of real films by about 2 eV either way. Silica's is 9.9 eV against a measured 8.9 (Afanas'ev and Stesmans, 2000), and MgO's barriers on GaN are 2.3 eV for holes and 0.1 for electrons, against a measured 1.2 and 2.8 (Supardan and colleagues, 2019)."], "quench_ps": 13.8, "partly_crystallised": false, "density_g_cm3": 6.69, "optical_permittivity_zz": 4.173, "gap_ev": {"r2scan": 3.736, "hse06": 4.666, "dielectric_dependent_pbe0": 5.31, "dielectric_dependent_pbe0_with_vibrations": 4.872}, "cations": {"Nd": {"anions_around": 6.132, "median_bond_angstrom": 2.405}}, "largest_force_left_ev_angstrom": 0.053, "structure_from_learned_potential": {"lattice_angstrom": [[11.798, 0.0, 0.0], [0.0, 11.798, 0.0], [0.0, 0.0, 11.798]], "sites_fractional": [["O", 0.4604, 0.7621, 0.5029], ["Nd", 0.5411, 0.5545, 0.6093], ["O", 0.4723, 0.4041, 0.497], ["O", 0.9442, 0.0948, 0.6044], ["Nd", 0.7537, 0.4442, 0.7896], ["O", 0.6365, 0.1652, 0.7895], ["O", 0.7438, 0.6612, 0.4578], ["O", 0.8811, 0.8601, 0.1556], ["O", 0.2573, 0.5136, 0.4581], ["O", 0.4497, 0.9705, 0.6641], ["O", 0.9125, 0.8589, 0.4941], ["O", 0.5497, 0.4212, 0.7578], ["O", 0.0012, 0.6876, 0.9677], ["Nd", 0.8144, 0.074, 0.753], ["Nd", 0.035, 0.9964, 0.1956], ["Nd", 0.8302, 0.0511, 0.4408], ["O", 0.8545, 0.1002, 0.2086], ["Nd", 0.5906, 0.2499, 0.5994], ["O", 0.7495, 0.2422, 0.4163], ["O", 0.1112, 0.4866, 0.9447], ["Nd", 0.0779, 0.3042, 0.8741], ["Nd", 0.9473, 0.5191, 0.0591], ["Nd", 0.5861, 0.7261, 0.3372], ["Nd", 0.0926, 0.5201, 0.3621], ["O", 0.8938, 0.2775, 0.7853], ["Nd", 0.5861, 0.2629, 0.2998], ["O", 0.2255, 0.9245, 0.7446], ["O", 0.7598, 0.3596, 0.2], ["O", 0.7215, 0.8603, 0.8096], ["O", 0.2846, 0.884, 0.1361], ["Nd", 0.0719, 0.9106, 0.6004], ["Nd", 0.489, 0.2779, 0.8828], ["O", 0.4933, 0.578, 0.003], ["Nd", 0.415, 0.0579, 0.1379], ["O", 0.7089, 0.9022, 0.3523], ["O", 0.6385, 0.7249, 0.1463], ["Nd", 0.2912, 0.0969, 0.6597], ["Nd", 0.4363, 0.7663, 0.0768], ["O", 0.3984, 0.6845, 0.261], ["O", 0.0321, 0.116, 0.3644], ["O", 0.4023, 0.0857, 0.9372], ["O", 0.1619, 0.1421, 0.8161], ["Nd", 0.9988, 0.2861, 0.5965], ["Nd", 0.3343, 0.5387, 0.9], ["O", 0.2669, 0.7116, 0.9555], ["O", 0.2111, 0.1256, 0.1648], ["Nd", 0.6473, 0.5047, 0.1078], ["Nd", 0.5484, 0.9802, 0.838], ["Nd", 0.389, 0.4921, 0.3202], ["O", 0.2564, 0.9886, 0.4748], ["O", 0.9527, 0.4016, 0.4455], ["Nd", 0.6358, 0.7079, 0.9002], ["O", 0.1935, 0.535, 0.1894], ["Nd", 0.9007, 0.8546, 0.94], ["Nd", 0.5331, 0.9693, 0.4839], ["O", 0.5457, 0.925, 0.0364], ["Nd", 0.3472, 0.7816, 0.6805], ["O", 0.4646, 0.9245, 0.2899], ["Nd", 0.2971, 0.4014, 0.6146], ["Nd", 0.81, 0.7494, 0.6434], ["O", 0.4091, 0.2441, 0.6943], ["O", 0.3103, 0.348, 0.9467], ["Nd", 0.0746, 0.6163, 0.7719], ["O", 0.0923, 0.8104, 0.2878], ["Nd", 0.2142, 0.3381, 0.1207], ["Nd", 0.7031, 0.9532, 0.1577], ["Nd", 0.1444, 0.726, 0.0988], ["Nd", 0.2937, 0.8342, 0.3471], ["Nd", 0.2256, 0.1699, 0.3697], ["O", 0.6588, 0.3521, 0.9694], ["O", 0.4964, 0.1539, 0.4394], ["O", 0.9814, 0.3107, 0.0686], ["O", 0.6701, 0.631, 0.7305], ["Nd", 0.7792, 0.2167, 0.0398], ["O", 0.8058, 0.039, 0.9598], ["O", 0.6959, 0.0481, 0.5846], ["Nd", 0.769, 0.4685, 0.4143], ["O", 0.1266, 0.3336, 0.2994], ["O", 0.149, 0.7316, 0.6249], ["O", 0.7084, 0.4209, 0.5921], ["O", 0.1126, 0.4166, 0.7079], ["Nd", 0.22, 0.9906, 0.9246], ["O", 0.7766, 0.5631, 0.9654], ["O", 0.6053, 0.1407, 0.1498], ["O", 0.3572, 0.576, 0.7076], ["O", 0.5921, 0.5126, 0.3065], ["Nd", 0.8864, 0.7616, 0.3248], ["O", 0.4692, 0.79, 0.8441], ["O", 0.1898, 0.2413, 0.5496], ["Nd", 0.9333, 0.2726, 0.2761], ["O", 0.0669, 0.9219, 0.0163], ["O", 0.949, 0.8682, 0.7474], ["O", 0.9004, 0.5906, 0.7151], ["O", 0.3859, 0.3079, 0.2311], ["O", 0.9233, 0.5746, 0.2541]]}, "structure_after_r2scan": {"lattice_angstrom": [[11.774, 0.259, -0.09], [0.259, 11.723, 0.713], [-0.09, 0.713, 11.547]], "sites_fractional": [["O", 0.4332, 0.7717, 0.5436], ["Nd", 0.5151, 0.5872, 0.6183], ["O", 0.4712, 0.4462, 0.5082], ["O", 0.921, 0.1135, 0.5942], ["Nd", 0.7772, 0.4636, 0.7474], ["O", 0.6132, 0.1446, 0.7805], ["O", 0.7558, 0.6532, 0.379], ["O", 0.8158, 0.8482, 0.1733], ["O", 0.2619, 0.566, 0.4348], ["O", 0.4438, 0.9615, 0.692], ["O", 0.9145, 0.8593, 0.4828], ["O", 0.5745, 0.4247, 0.771], ["O", 0.9928, 0.6941, 0.9586], ["Nd", 0.7984, 0.0584, 0.7381], ["Nd", 0.0637, 0.0021, 0.209], ["Nd", 0.8182, 0.0429, 0.4323], ["O", 0.878, 0.1077, 0.1767], ["Nd", 0.5662, 0.2823, 0.6138], ["O", 0.7507, 0.2289, 0.3698], ["O", 0.1329, 0.4981, 0.9505], ["Nd", 0.1095, 0.3239, 0.8745], ["Nd", 0.9484, 0.5143, 0.0543], ["Nd", 0.6331, 0.7659, 0.2522], ["Nd", 0.1066, 0.4962, 0.3483], ["O", 0.9107, 0.2975, 0.798], ["Nd", 0.5529, 0.2252, 0.3114], ["O", 0.205, 0.9378, 0.7629], ["O", 0.8266, 0.4271, 0.1968], ["O", 0.7229, 0.8523, 0.8359], ["O", 0.2854, 0.8658, 0.0954], ["Nd", 0.0701, 0.9416, 0.5976], ["Nd", 0.4965, 0.2565, 0.9006], ["O", 0.4567, 0.5246, 0.0596], ["Nd", 0.3919, 0.0186, 0.1471], ["O", 0.6564, 0.9677, 0.3329], ["O", 0.6382, 0.6641, 0.0942], ["Nd", 0.3036, 0.1151, 0.6803], ["Nd", 0.4292, 0.7319, 0.0609], ["O", 0.4433, 0.7003, 0.276], ["O", 0.0356, 0.0905, 0.3767], ["O", 0.3891, 0.0699, 0.9204], ["O", 0.1434, 0.1619, 0.7913], ["Nd", 0.0051, 0.2836, 0.6079], ["Nd", 0.3306, 0.5225, 0.9111], ["O", 0.2613, 0.7051, 0.9288], ["O", 0.2118, 0.1214, 0.1669], ["Nd", 0.6492, 0.4559, 0.0964], ["Nd", 0.5444, 0.963, 0.8586], ["Nd", 0.4073, 0.5007, 0.3065], ["O", 0.2406, 0.014, 0.5321], ["O", 0.9516, 0.3952, 0.4362], ["Nd", 0.6598, 0.6802, 0.8904], ["O", 0.2336, 0.5334, 0.1874], ["Nd", 0.8859, 0.8595, 0.9661], ["Nd", 0.5128, 0.9592, 0.503], ["O", 0.5518, 0.9024, 0.0827], ["Nd", 0.3301, 0.7954, 0.7221], ["O", 0.3809, 0.9593, 0.3415], ["Nd", 0.2839, 0.4286, 0.6056], ["Nd", 0.8104, 0.7867, 0.6462], ["O", 0.396, 0.2822, 0.711], ["O", 0.3095, 0.3238, 0.9485], ["Nd", 0.0776, 0.6351, 0.7752], ["O", 0.1128, 0.8141, 0.2898], ["Nd", 0.233, 0.341, 0.1321], ["Nd", 0.6998, 0.0316, 0.1363], ["Nd", 0.1424, 0.72, 0.0922], ["Nd", 0.2976, 0.7799, 0.3907], ["Nd", 0.2348, 0.159, 0.3846], ["O", 0.6694, 0.288, 0.0069], ["O", 0.4785, 0.1566, 0.4899], ["O", 0.007, 0.3122, 0.0572], ["O", 0.6733, 0.6499, 0.6956], ["Nd", 0.8466, 0.229, 0.9821], ["O", 0.7997, 0.0476, 0.9474], ["O", 0.7077, 0.975, 0.589], ["Nd", 0.7601, 0.449, 0.3936], ["O", 0.1179, 0.3225, 0.2877], ["O", 0.1552, 0.7589, 0.6278], ["O", 0.7341, 0.3813, 0.584], ["O", 0.1132, 0.4435, 0.7043], ["Nd", 0.1979, 0.0017, 0.9287], ["O", 0.7839, 0.5132, 0.9445], ["O", 0.533, 0.1468, 0.142], ["O", 0.3486, 0.5799, 0.7177], ["O", 0.591, 0.4193, 0.2872], ["Nd", 0.9185, 0.7521, 0.3237], ["O", 0.4852, 0.7666, 0.8691], ["O", 0.1946, 0.2704, 0.5406], ["Nd", 0.9368, 0.264, 0.2707], ["O", 0.0506, 0.9211, 0.0335], ["O", 0.9306, 0.8951, 0.7518], ["O", 0.9049, 0.6135, 0.7095], ["O", 0.3648, 0.3045, 0.2805], ["O", 0.9995, 0.6149, 0.2149]]}, "run_times": ["r²SCAN and HSE06 on the channel's crystal in our DFT code (4 atoms): 11 s on 16 vCPUs (Intel Xeon).", "melt, quench and vibrations of the glass with PET-MAD, 6 runs (95 atoms): 1,860 to 2,078 s each on 4 vCPUs (AMD EPYC).", "r²SCAN relaxation of the glass in our DFT code, 6 runs (95 atoms): 143 to 691 s each on 16 vCPUs (AMD EPYC, Intel Xeon).", "levels of the glass in our DFT code, once with HSE06 and twice with dielectric-dependent PBE0, 6 runs (95 atoms): 255 to 420 s each on 16 vCPUs (AMD EPYC, Intel Xeon).", "melt and quench of the insulator on the channel with PET-MAD, 10 runs (277 atoms): 751 to 1,693 s each on 16 vCPUs (AMD EPYC, Intel Xeon).", "r²SCAN relaxation of the stack in our DFT code, 10 runs (367 atoms): 500 to 1,508 s each on 16 vCPUs (AMD EPYC, Intel Xeon)."]}